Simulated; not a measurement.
{"formula": "Pd2Ag2Zn", "space_group": "I4/mmm", "property": "relaxed structure and formation energy", "method": {"name": "r²SCAN", "program": "dft", "known_error": "On alloys and other crystals with few anions or none in our tests, it missed measured formation enthalpies by 0.05 eV per atom and volumes by 1.5% on average. Its competing phases and elements may have used any of our builds. Put on one zero, their energies agreed within 0.13 meV per atom in nine of ten, but about one magnetic run in fifty ended in another state."}, "notes": ["A learned potential took the relaxation's first steps, and DFT finished it. No distortion of lower symmetry was looked for, except any that an order of spins or orbitals brings, so the crystal may be unstable against one.", "The hull is built from a list of measured and predicted phases of these elements, in the same method. Most of those were relaxed by a learned potential and then loosely by DFT, which in a few left the potential's cell as it was.", "In our tests the cohesive energies of 22 transition metals missed by 0.4 eV per atom on average, and a compound carries its elements' errors in proportion.", "The states at the Fermi level are averaged over about 0.1 eV.", "The formation energy is relative to fcc Pd (ferromagnetic in r²SCAN, unlike the real metal; the moments lower that metal by about 10 meV per Pd atom), fcc Ag and hcp Zn.", "Our list of phases has no other structure of this formula, so none was compared."], "structure": {"cell": {"a": 2.934, "c": 17.934}, "sites": [["Pd", "4e", 0, 0, 0.4136], ["Ag", "4e", 0, 0, 0.1945], ["Zn", "2a", 0, 0, 0]], "relaxed_in": "r²SCAN", "before_relaxation": {"source": "a calculated one from the Alexandria database", "space_group": "I4/mmm", "cell": {"a": 2.947, "c": 18.347}, "sites": [["Pd", "4e", 0, 0, 0.4131], ["Ag", "4e", 0, 0, 0.1944], ["Zn", "2a", 0, 0, 0]]}}, "values": {"formation_energy_eV_per_atom": -0.313, "energy_above_hull_meV_per_atom": 0, "cohesive_energy_eV_per_atom": 3.4, "band_gap_eV": 0.0, "states_at_fermi_level_per_eV_per_atom": 0.24, "unenhanced_sommerfeld_coefficient_mJ_per_K2_per_mol_of_atoms": 0.57, "density_g_per_cm3": 10.63, "volume_Å3_per_atom": 15.44, "magnetic_order": "none", "dimensions_of_bonding": 3, "is_polar": false, "nearest_neighbours_Å": {"Pd–Zn": 2.59, "Pd–Ag": 2.84}, "neighbours": {"Pd": "4 Zn at 2.59 Å, 4 Ag at 2.84 Å and 4 Pd at 2.93 Å", "Ag": "4 Pd at 2.84 Å and 8 Ag (4 at 2.87 and 4 at 2.93 Å) [cuboctahedron]", "Zn": "8 Pd at 2.59 Å and 4 Zn at 2.93 Å [distorted cuboctahedron]"}, "shortest_distances_of_other_pairs_Å": {"Ag–Zn": 3.49}, "lowest_mixture_of_other_formulas": [{"formula": "Pd2AgZn", "space_group": "P4/mmm", "share_of_atoms": 0.8, "formation_energy_eV_per_atom": -0.383, "structure_is_from": "OQMD"}, {"formula": "Ag", "share_of_atoms": 0.2}], "energy_above_that_mixture_meV_per_atom": -6}, "notes_on_the_results": {"notes": ["The relaxed crystal is itself among the listed phases, one from Alexandria.", "No lower state came from starting with parallel spins."]}, "run_times": {"relaxation_and_ground_state": ["The learned potential PET-MAD, first guess at the structure, which DFT may not use (5 atoms): 18 s on 4 vCPUs (AMD EPYC).", "r²SCAN single point, 5 runs (5 atoms): from 6 s (400 k-points, spin-polarised, light settings) to 11 s (1,152 k-points) on 4 vCPUs (AMD EPYC), summing to 39 s.", "r²SCAN relaxation (5 atoms, 484 k-points, 5 steps): 16 s on 4 vCPUs (AMD EPYC).", "r²SCAN single point with band energies (5 atoms, 675 k-points, bands at 292 k-points): 13 s on 4 vCPUs (AMD EPYC).", "Together these used 5.7 vCPU-minutes."]}}